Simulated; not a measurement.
{"formula": "Li2DyZrF8", "space_group": "I-4", "property": "barrier to an ion's migration", "of": {"ion": "Li", "charge": 1, "mechanism": "vacancy", "path": "the easiest"}, "method": {"name": "r²SCAN in a supercell, on paths from nudged elastic bands in the learned potential PET-OMat", "program": "Our DFT code, with UPET 0.3.1 and ASE 3.30 for the paths", "known_error": "For vacancies of singly charged cations in eleven crystals in our tests, plain r²SCAN missed measured barriers by 0.1 eV on average, and at worst by 0.3 eV; none of those tests was on a magnet."}, "notes": ["The barrier is the least energy, above the lowest form of one isolated vacancy, at which the hops that were found join into an endless path. The energy to make the vacancy, its binding to other defects, and zero-point motion are left out.", "The supercell has 96 atoms and repeats every 10.3 Å, with the crystal's lattice held. The vacancy is made by removing Li⁺, against a uniform background charge, so no polaron goes with it.", "The potential's own figures and the size corrections come from structures that the learned potential PET-OMat relaxed and DFT didn't. The potential was trained on PBE, and has no notion of charge.", "Each energy has its own size correction, for the strain between the defect and its periodic copies, which the potential finds in a cell of 192 atoms.", "An element's sites are numbered in the order in which the structure lists them.", "The search follows a limited number of forms and hops, and can miss a lower path.", "Fixed settings of the search for hops, unless a run says otherwise: BFGS relaxes the defect's forms to 0.015 eV/Å or for 150 steps, whichever comes first. Each hop is first relaxed halfway along, in up to 5 of the roomiest ways past the atoms in between. Only hops that may bear on a barrier, and a few more, get a band, by one of those ways. Another way gets one only if its middle lies below that band's top, so a lower way can be missed. A band starts with 5 to 9 images between its ends, and has springs of 1 eV/Å² and the improved tangent. FIRE moves it to 0.3 eV/Å or for 25 steps, and then, with its top image climbing and looser limits for the others, to 0.04 eV/Å or for 80 steps. A band that passes a resting place is split there. A top image that hasn't settled is then moved on its own, by BFGS. A hop is given up if its ends relax to other places, if over 0.12 eV/Å is left on its top image, or if an atom jumps over 2.2 Å between images. In a larger cell BFGS relaxes each form and saddle to 0.01 eV/Å or for 110 steps, with a saddle kept from moving along its unstable mode, or along its band if none is found. It counts as lost there if its fastest atom's distance to one of its 4 nearest neighbours changes by over 0.3 Å. Any band still running 120 minutes into the search is stopped, and so is any relaxation at 180 minutes.", "Fixed settings of the denser bands in PET-OMat: up to 12 hops that still have no saddle, and may decide the easiest path or the barrier that was asked for, get such bands from two starts, and keep the lower. Those have 7 to 35 images between their ends, whatever number the run has set, and springs of 5 eV/Å². FIRE moves them whole for up to 250 steps, and only then do their top images climb, by BFGS. They are given up 220 minutes into the search, and in this potential the search's other two limits on time are 180 minutes longer than usual.", "Fixed settings of DFT's correction of a hop: it takes up to 10 quasi-Newton steps, which start from the potential's force constants and move no atom over 0.2 Å. They end once the next is predicted to change the energy by under 0.02 eV, or 0.06 after the last that is allowed, and that change is added. A saddle whose first forces reach 0.15 eV/Å (rms) is also tested by a step off it, if any step is left.", "The remaining notes are on the crystal's structure and ground state.", "Dy is calculated as trivalent, with its 4f electrons held in the core, so their moment and levels are left out. Its PAW file is pslibrary's, regenerated with an added f projector that was set by agreement with VASP.", "r²SCAN can choose the wrong magnetic order, or give one to a crystal that really has none."], "caution": "Some of these results are doubtful; see the notes after them.", "values": {"barrier_eV": 0.51, "path_crosses_the_crystal": "in all three directions", "hops_calculated_in_DFT": [{"between": "Li1 and Li2", "length_Å": 3.68, "direction": "along ⟨201⟩", "saddle_above_the_lowest_form_eV": 0.51}], "energy_above_the_lowest_form_eV": {"Li1": 0.0, "Li2": 0.15}, "neighbours_of_the_moving_ion": {"at_the_limiting_saddle": "3 F at 1.79 to 1.94 Å", "nearest_other_atom_there": "F at 2.41 Å", "nearest_F_there_had_they_not_moved": "1.54 to 2.17 Å", "nearest_F_when_it_is_on_its_lattice_site": "4 at 1.88 Å"}, "size_correction_in_the_barrier_eV": -0.01, "by_the_learned_potential_alone": {"barrier_eV": 0.5, "energies_along_the_limiting_hop_without_size_correction_eV": [0.0, 0.15, 0.26, 0.43, 0.5, 0.4, 0.27, 0.17, 0.04], "limiting_hop_bows_by_Å": 0.3}}, "structure": {"cell": {"a": 5.127, "c": 10.55}, "sites": [["Li", "2a", 0, 0, 0], ["Li", "2c", 0, 0.5, 0.25], ["Dy", "2b", 0, 0, 0.5], ["Zr", "2d", 0, 0.5, 0.75], ["F", "8g", 0.1556, 0.2866, 0.9159], ["F", "8g", 0.1673, 0.7766, 0.3338]], "relaxed_in": "r²SCAN", "starting_structure": "a calculated one from the Alexandria database"}, "ground_state": {"method": "r²SCAN", "program": "our DFT code", "energy_above_hull_meV_per_atom": 45, "magnetic_order_without_4f_moments": "ferromagnetic", "kind_of_order_is_decided_in_this_method": false}, "notes_on_the_results": {"notes": ["As the potential relaxes it, without DFT, the vacancy is lowest at Li1. It is 0.04 eV higher at Li2.", "The supercell's net moment is 8.0 μB with the vacancy at rest, and 8.0 at the saddle. Each was started from one pattern of spins, and other states of the spins or orbitals, which weren't searched, could shift the barrier.", "On the potential's vacancy and saddle, r²SCAN found forces of 0.20 eV/Å (rms). Relaxing them in r²SCAN moved atoms by up to 0.06 Å. That took 2 steps for the vacancy and 4 steps for the saddle.", "Of 3 candidate hops, the potential has a finished band for 1. Those with no finished band include one from Li2 to Li2, of 5.13 Å along a, whose roughly relaxed middle lies at 1.23 eV.", "To the potential this lattice is squeezed, with a mean pressure of 3.4 GPa, which can shift its own values. PET-OMat takes no spins as input, and learned mostly from parallel ones.", "In the supercell the potential has 0.50 eV for the saddle that limits its own easiest path, and on the same structures, with no atom moved, a second potential, MACE-MPA-0, has 0.40 eV.", "The remaining notes are on the crystal's structure and ground state.", "The magnetic order is undecided, since the lowest states are too close to rank with confidence.", "Without a U, the gap in r²SCAN of a compound with moments on an open d shell can be several times too narrow."]}, "run_times": {"this_property": ["The learned potential PET-OMat, relaxations and nudged elastic bands for a vacancy's hops, then single points of the smaller cell in MACE-MPA-0 (95 atoms, at least 1 path, minima and saddles relaxed again with 191 atoms): 1.9 min on 16 vCPUs (AMD EPYC).", "The learned potential PET-OMat, finite-difference Hessian to precondition DFT's steps, 3 runs (95 atoms): 56 to 59 s each on 4 vCPUs (AMD EPYC), summing to 2.9 min.", "Our DFT code, r²SCAN single point, 12 runs (95 atoms, 1 k-point, spin-polarised, charged cell): 10 to 25 s each on 16 vCPUs, summing to 3.5 min.", "Together these used 99 vCPU-minutes."]}}